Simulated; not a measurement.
{"formula": "K3CeNp2O9", "space_group": "Cm", "property": "magnetic ground state among collinear orders", "method": {"name": "r²SCAN", "program": "dft", "known_error": "On compounds of Ce, Yb and the actinides in our tests, it told rightly whether a magnet has a net moment or is an antiferromagnet in 29 of 41, and gave moments to 30 of 43 that have no magnetic order."}, "notes": ["The moments are spins alone, and a site's is that within a sphere whose radius is about 0.4 of its atom's shortest bond.", "A label such as Np1 counts that element's sites, in the structure's order.", "The values with spin–orbit coupling rest on a further run, with no atom moved and the spins started along c. All the others leave it out. A small change in an actinide's spin doesn't show that the coupling matters little.", "A partly filled 5f shell has several states in r²SCAN, and a calculation can end in one that is up to 0.1 eV per atom above the lowest, with another gap and another ranking of the magnetic orders. An order of the 5f electrons can distort a crystal far more here than it really does: in our tests it strained a cubic one by 3.5%.", "The moments on neptunium are the spins alone, without the orbital moment, which opposes the spin and is usually as large or larger. The real moments on neptunium, and their order, may be quite different, or they may vanish.", "r²SCAN puts the filled 5f levels of neptunium too high and the empty ones too low, so the real gap may be much wider than r²SCAN's, as it was by 1.5 to 2 eV in our tests of three dioxides.", "The ground state's two gaps alone don't show whether spin–orbit coupling has inverted the bands.", "With spin–orbit coupling a gap in r²SCAN is usually too narrow, unless the bands are inverted, so it needn't be nearer the real one than the gap without."], "caution": "Some of these results are doubtful; see the notes after them.", "structure": {"cell": {"a": 10.572, "b": 6.087, "c": 7.434, "beta": 90.32}, "sites": [["K", "2a", 0, 0, 0], ["K", "2a", 0.3329, 0, 0.3293], ["K", "2a", 0.6656, 0, 0.6638], ["Ce", "2a", 0.6649, 0, 0.1662], ["Np", "2a", 0.0008, 0, 0.4988], ["Np", "2a", 0.3328, 0, 0.8285], ["O", "2a", 0.1549, 0, 0.6682], ["O", "2a", 0.499, 0, 0.983], ["O", "2a", 0.8501, 0, 0.3357], ["O", "4b", 0.0896, 0.2477, 0.3386], ["O", "4b", 0.2584, 0.235, 0.9874], ["O", "4b", 0.4053, 0.2375, 0.6656]], "relaxed_in": "r²SCAN", "starting_structure": "a calculated one from the Alexandria database"}, "values": {"magnetic_order": "ferrimagnetic", "kind_of_order_is_decided_in_this_method": true, "net_moment_μB_per_formula_unit": 1.0, "magnetisation_T": 0.049, "site_moments_μB": {"Ce": 0.04, "Np1": 1.72, "Np2": -0.99, "O1": -0.04, "O5": 0.04, "O3": -0.08, "O2": 0.03}, "with_spin_orbit": {"sizes_of_spin_moments_μB": {"Np": {"from": 0.92, "to": 1.57}}, "net_spin_moment_μB_per_formula_unit": 0.9}, "without_it_on_the_same_k_points": {"sizes_of_spin_moments_μB": {"Np": {"from": 0.99, "to": 1.72}}, "net_spin_moment_μB_per_formula_unit": 1.0}, "list_of_orders_from_another_structure_or_filling": [{"order": "the ground state's order (spins opposed in all of the Np1–Np2 pairs at 4.27 Å, all at 4.30 Å and all at 6.10 Å)", "energy_meV_per_magnetic_atom": -7.0}, {"order": "spins opposed in all of the Np1–Np2 pairs at 4.27 Å, none at 4.30 Å and all at 6.10 Å", "energy_meV_per_magnetic_atom": -5.4}, {"order": "spins opposed in none of the Np1–Np2 pairs at 4.27 Å, none at 4.30 Å and all at 6.10 Å", "energy_meV_per_magnetic_atom": -0.2}, {"order": "spins opposed in none of the Np1–Np2 pairs at 4.27 Å, all at 4.30 Å and none at 6.10 Å", "energy_meV_per_magnetic_atom": -0.1}, {"order": "parallel spins", "energy_meV_per_magnetic_atom": 0}]}, "ground_state": {"method": "r²SCAN", "program": "dft", "energy_above_hull_meV_per_atom": 44}, "notes_on_the_results": {"notes": ["By their coarse meshes of k-points, the list's energies can be several meV off.", "The runs in the list of orders had another structure, spin state or filling of the orbitals than the ground state, so their energies don't measure the coupling of its spins.", "The crystal's relaxation began in space group P-3m1 with 15 atoms in the primitive cell, and didn't keep that symmetry.", "Spins are opposed in all of the Np1–Np2 pairs at 4.27 Å and in all at 4.30 Å. The pairs that O bridges at over 140° are Np–O–Np at 4.27 Å (175°) and 4.30 Å (175°), all opposed.", "This is the lowest state found from 19 collinear starts. The list's distances and energies, per Np, are from rougher runs with fewer k-points, on one structure close to the final one. With the two compared states relaxed and with the full k-points, this state lies 7.1 meV per Np below parallel spins. The list leaves out further states, from +0.4 up.", "The starting structure's symmetry leaves electrons in a partly filled degenerate level, so strains that split it were tried too, and led to this state.", "Parallel spins gain 132 meV per Np on leaving the crystal's symmetry, under which the electrons share a degenerate level's orbitals equally. That comes from filling some of those orbitals rather than others, together with the distortion, and mostly from the filling if the atoms hardly move. The comparison of the orders allows for it.", "Spin–orbit coupling, which the search of orders leaves out, splits an f shell's levels by itself, so the real crystal may gain nothing by distorting."]}}